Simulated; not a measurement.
{"formula": "Ag3SF", "space_group": "R3", "property": "electronic permittivity and Born charges", "method": {"name": "HSE06 perturbation theory, with the ions held, on the structure from r²SCAN", "program": "dft", "known_error": "In our tests of HSE06 on 19 crystals without moments, the electronic permittivity was typically 2% from the measured one, and at worst 35% too low."}, "notes": ["The indices and the reflectance, at normal incidence, hold well below the gap and above the vibrations, and the polarisability is by Clausius and Mossotti's relation. A single permittivity is a mean over directions, and the single index and the reflectance follow from the mean electronic permittivity. The principal indices are listed lowest first, and the birefringence is their spread.", "Tensors have x along a and y in the plane of a and b, and a Born tensor is that of the atom at its site's listed position, with a row for each direction of the field.", "The structure's stability wasn't tested in HSE06.", "The remaining notes are on the crystal's structure and ground state.", "r²SCAN puts Cu's and Ag's filled d levels too high, so such a compound's gap is typically 0.6 to 1.1 eV too narrow, and can close."], "caution": "Some of these results are doubtful; see the notes after them.", "values": {"electronic_permittivity": 5.39, "refractive_index": 2.32, "principal_refractive_indices": [2.315, 2.315, 2.332], "birefringence": 0.018, "reflectance_below_the_gap": 0.158, "electronic_polarisability_Å3_per_formula_unit": 13.7, "electronic_permittivity_tensor": [[5.36, 0, 0], [0, 5.36, 0], [0, 0, 5.44]], "born_charges_e": [{"site": "Ag", "mean": 1.0, "tensor": [[1.29, 0.02, 0.25], [0.19, 0.94, -0.4], [0.08, -0.37, 0.76]]}, {"site": "S", "mean": -1.31, "tensor": [[-1.35, 0.07, 0], [-0.07, -1.35, 0], [0, 0, -1.23]]}, {"site": "F", "mean": -1.69, "tensor": [[-2.0, 0.19, 0], [-0.19, -2.0, 0], [0, 0, -1.06]]}]}, "structure": {"cell": {"a": 6.124, "c": 8.911}, "sites": [["Ag", "9b", 0.0073, 0.2827, 0], ["S", "3a", 0, 0, 0.2002], ["F", "3a", 0, 0, 0.6123]], "relaxed_in": "r²SCAN", "starting_structure": "a calculated one, made by putting other elements into a structure from the Materials Project or the Crystallography Open Database and relaxing it with the learned potential PET-OMat"}, "ground_state": {"method": "r²SCAN", "program": "dft", "energy_above_hull_meV_per_atom": 27, "magnetic_order": "none"}, "notes_on_the_results": {"notes": ["Where the gap without exact exchange is narrow or closed, as it is here, HSE06's electronic permittivity can be far off.", "The remaining notes are on the crystal's structure and ground state.", "The crystal's relaxation moved far from the starting structure.", "Another structure of this formula, one from Alexandria in space group P2_1/c, lies 20 meV per atom below the crystal."]}, "run_times": {"this_property": ["HSE06 single point (5 atoms, 108 k-points): 18 s on 16 vCPUs (AMD EPYC).", "HSE06 DFPT permittivity and Born charges with their ground state (5 atoms, 108 k-points, further k-points of its own for the field's response): 1.8 min on 16 vCPUs (AMD EPYC).", "Together these used 34 vCPU-minutes."]}}